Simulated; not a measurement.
{"formula": "K2PdAs2", "space_group": "Cmcm", "property": "large polarons", "method": {"name": "r²SCAN+rVV10, by Fröhlich's model and Feynman's solution of it, from the band masses, the Born charges and the vibrations at Γ, with the response to a field in r²SCAN", "program": "dft", "known_error": "In our tests on six simple semiconductors and halides, the electrons' coupling lay within 20% of the value that follows from measurements in five (listed by Devreese, arXiv:cond-mat/0004497) and was half of it in CuCl (whose measured phonon we took from memory), and holes, edges of d or f bands and compounds of Pb, Bi or Po weren't tested."}, "notes": ["Spin–orbit coupling is left out. Where an edge is made of the levels of As, other than s levels, it can change that carrier's mass severalfold, and the other values change with the mass.", "Masses are in electron masses, at the polar phonons' energy from each band edge, and α is the Fröhlich coupling. The model leaves out short-range forces, which can trap a carrier whatever its α.", "Here k is in the reciprocal vectors of the cell that is given."], "caution": "Some of these results are doubtful; see the notes after them.", "values": {"electron_frohlich_coupling": null, "electron_polaron_binding_meV": null, "electron_polaron_mass_m_e": null, "hole_frohlich_coupling": 1.92, "hole_polaron_binding_meV": 34, "hole_polaron_mass_m_e": 1.6, "mean_longitudinal_polar_phonon_meV": 17}, "structure": {"cell": {"a": 6.437, "b": 14.308, "c": 5.954}, "sites": [["K", "4c", 0, 0.2046, 0.25], ["K", "4c", 0, 0.5821, 0.25], ["Pd", "4a", 0, 0, 0], ["As", "8g", 0.1871, 0.8869, 0.25]], "relaxed_in": "r²SCAN+rVV10", "starting_structure": "a calculated one from the Materials Project"}, "ground_state": {"method": "r²SCAN+rVV10", "program": "dft", "energy_above_hull_meV_per_atom": 0, "magnetic_order": "none"}, "notes_on_the_results": {"notes": ["ε∞ is 7.54 and ε₀ is 11.5, and 1/ε∞ − 1/ε₀, as a mean over directions, is 0.0473. The longitudinal polar modes that screen most lie between 11 and 20 meV.", "Electrons, at a point near k = (0.53, 0.05, 0.33): the conductivity mass is 0.84, and α uses ⟨√m⟩² = 1.2. Summed over the polar modes, α is 1.41, and with a mean phonon of 17 meV the length √(ħ/2mω) is 14.0 Å. The polaron is bound by 24.3 meV, and its mass is 1.2. With the band's anisotropy, the coupling is taken to add to the polaron's mass as α = 2.05 would in a round band. By direction and band, the masses run from about 0.36 to 4.0 or more, so one mass stands for them only roughly. None of these numbers for the electrons counts as a value, since in r²SCAN+rVV10 another valley at the zone-boundary point k = (0.5, 0.5, 0), or a flat stretch of the band, lies within 0.05 eV of their edge, and the model leaves that out.", "Holes, at a point near k = (0.37, 1, 0): the conductivity mass is 0.85, and α uses ⟨√m⟩² = 1.7. Summed over the polar modes, α is 1.92, and with a mean phonon of 17 meV the length √(ħ/2mω) is 11.6 Å. The polaron is bound by 33.8 meV, and its mass is 1.6. With the band's anisotropy, the coupling is taken to add to the polaron's mass as α = 3.00 would in a round band. By direction and band, the masses run from about 0.31 to 14 or more, so one mass stands for them only roughly.", "With so narrow a calculated gap, ε∞ and a light band's mass can be far off, and the polarons' values with them.", "The remaining notes are on the crystal's structure and ground state.", "At its size, the gap in r²SCAN+rVV10 is typically 20 to 40% too narrow, by our tests, and can be under half the real one."]}, "run_times": {"this_property": ["r²SCAN+rVV10 finite-difference Γ-point phonons with their ground state (10 atoms, 96 k-points): 65 s on 16 vCPUs (AMD EPYC).", "r²SCAN DFPT permittivity and Born charges with their ground state (10 atoms, 96 k-points, 810-point k-mesh for the density and further k-points of its own for the field's response): 2.3 min on 16 vCPUs (AMD EPYC).", "r²SCAN+rVV10 single point with band energies, 2 runs (10 atoms, 96 k-points): 12 s (bands at 98 k-points) and 19 s (bands at 393 k-points) on 16 vCPUs (AMD EPYC).", "r²SCAN+rVV10 single point with band energies, 4 runs (10 atoms, 96 k-points): from 11 s (bands at 1 k-point) to 15 s (bands at 5 k-points) on 4 vCPUs (AMD EPYC), summing to 52 s.", "Together these used 66 vCPU-minutes."]}}